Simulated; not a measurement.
{"formula": "NaBi2PaS6", "space_group": "R3", "property": "band gap", "method": {"name": "HSE06, without phonons or spin–orbit coupling, but for the values that name the coupling", "program": "dft", "known_error": "In our three tests on gaps that end in an empty f level, HSE06 without spin–orbit coupling lay 0 to 1.1 eV above the measured optical gap."}, "notes": ["HSE06's band edges were sought on its k-mesh, at points where the ground state's bands lie at or near their edges, and where its own levels pointed to a narrower gap. So a place that symmetry doesn't fix is usually taken from those bands, and is only rough.", "The change that spin–orbit coupling makes to the gap is from HSE06 made self-consistent with it.", "Coordinates of k are in the reciprocal axes of the conventional cell.", "The remaining notes are on the crystal's structure and ground state.", "Few compounds of Pa have been made, so a missing competing phase is likelier than usual."], "structure": {"cell": {"a": 6.997, "c": 18.564}, "sites": [["Na", "3a", 0, 0, 0], ["Bi", "3a", 0, 0, 0.2009], ["Bi", "3a", 0, 0, 0.707], ["Pa", "3a", 0, 0, 0.5097], ["S", "9b", 0.0067, 0.3671, 0.7707], ["S", "9b", 0.0417, 0.6683, 0.2683]], "relaxed_in": "r²SCAN+rVV10", "starting_structure": "a calculated one from the Alexandria database"}, "values": {"band_gap_eV": 2.41, "gap_type": "indirect", "valence_top_at": "Γ", "conduction_bottom_at": "near k = (0.2, 0, 0.5)", "least_direct_gap_eV": 2.53, "least_direct_gap_at": "Γ", "band_gap_with_spin_orbit_eV": 1.48, "least_direct_gap_with_spin_orbit_eV": 1.55}, "ground_state": {"method": "r²SCAN+rVV10", "program": "dft", "energy_above_hull_meV_per_atom": 41, "band_gap_eV": 1.76, "band_gap_with_spin_orbit_eV": 1.22, "magnetic_order": "none"}, "notes_on_the_results": {"notes": ["At their nearest, the two edges' k-points lie 0.27 Å⁻¹ apart."]}, "run_times": {"this_property": ["HSE06 single point with band energies, 2 runs (10 atoms, bands at 3 k-points): 22 s (16 k-points) and 73 s (50 k-points) on 16 vCPUs.", "HSE06+SOC single point with band energies (10 atoms, 16 k-points, bands at 3 k-points): 90 s on 16 vCPUs (AMD EPYC).", "Together these used 49 vCPU-minutes."]}}